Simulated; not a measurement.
{"formula": "V3RuRh4", "space_group": "Amm2", "property": "magnetic ground state among collinear orders", "method": {"name": "r²SCAN", "program": "dft", "known_error": "On metals of V to Ni other than oxides and halides in our tests, it told rightly whether a magnet has a net moment or is an antiferromagnet in 82 of 96, made strong magnets' net moments 14% too large on average, and gave moments to 13 of 22 that have no magnetic order. Its competing phases and elements may have used any of our builds. Put on one zero, their energies agreed within 0.13 meV per atom in nine of ten, but about one magnetic run in fifty ended in another state."}, "notes": ["The moments are spins alone, and a site's is that within a sphere whose radius is about 0.4 of its atom's shortest bond.", "A label such as V1 counts that element's sites, in the structure's order.", "Plain r²SCAN's moments in the antiferromagnetic metals that we tested were about right where the measured ones are large, but 1 to 2 μB too high where those are about 2 μB or less. Plain r²SCAN also gives moments, small or large, to many metals that have no magnetic order."], "caution": "Some of these results are doubtful; see the notes after them.", "structure": {"cell": {"a": 4.291, "b": 5.391, "c": 9.324}, "sites": [["V", "2a", 0, 0, 0], ["V", "2a", 0, 0, 0.492], ["V", "2b", 0.5, 0, 0.6722], ["Ru", "2b", 0.5, 0, 0.1636], ["Rh", "4d", 0, 0.2503, 0.7409], ["Rh", "4e", 0.5, 0.2494, 0.9192]], "relaxed_in": "r²SCAN", "starting_structure": "a calculated one, made by putting other elements into a structure from the Materials Project or the Crystallography Open Database and relaxing it with the learned potential PET-OMat"}, "values": {"magnetic_order": "antiferromagnetic", "kind_of_order_is_decided_in_this_method": false, "net_moment_μB_per_formula_unit": 0.0, "site_moments_μB": {"V1": [0.06, -0.06], "V2": [1.01, -1.01], "V3": [0.75, -0.75], "Rh1": [0.05, -0.05, 0.0], "Rh2": [0.04, -0.04, 0.0]}, "list_of_orders": [{"order": "parallel spins (0.7 to 1.0 μB on V)", "energy_meV_per_magnetic_atom": 0}, {"order": "the ground state's order (spins opposed in none of the V2–V3 pairs at 2.71 Å and half at 4.58 Å)", "energy_meV_per_magnetic_atom": 2.7}, {"order": "spins opposed in none of the V1–V2 pairs at 2.71 Å, none of the V2–V3 pairs at 2.71 Å, all of the V1–V3 pairs at 3.76 Å, all of the V2–V3 pairs at 4.58 Å and all of the V1–V2 pairs at 4.59 Å", "energy_meV_per_magnetic_atom": 20}, {"order": "spins opposed in all of the V1–V2 pairs at 2.71 Å, half of the V2–V3 pairs at 2.71 Å, half of the V1–V3 pairs at 3.76 Å, half of the V2–V3 pairs at 4.58 Å and all of the V1–V2 pairs at 4.59 Å (0.6 to 1.0 μB on V)", "energy_meV_per_magnetic_atom": 32}]}, "ground_state": {"method": "r²SCAN", "program": "dft", "energy_above_hull_meV_per_atom": 32}, "notes_on_the_results": {"notes": ["By their coarse meshes of k-points, the list's energies can be several meV off.", "The magnetic order is undecided, since the lowest states are too close to rank with confidence. One of them has a net moment of 2.3 μB per formula unit, and the values are for another. Spins are parallel out to 4.29 Å, and opposed in half of the V2–V3 pairs at 4.56 Å and in 2/3 of the V2–V2 pairs at 5.39 Å.", "This is the lowest state found from 20 collinear starts. The list's distances and energies, per magnetic atom, are from rougher runs with fewer k-points, on the structure relaxed from parallel spins. With the two compared states relaxed and with the full k-points, this state lies 0.6 meV per magnetic atom below parallel spins. The list leaves out further states, from +25 up. The atoms that count as magnetic here are 2/3 of the V."]}}